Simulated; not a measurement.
{"film": "amorphous In–Ga–Zn oxide (In:Ga:Zn = 4:1:1)", "defect": "one added H", "method": "Plane-wave PAW DFT in VASP 6.6.1, with the potentials In_d, Ga_d_GW, Zn, O and H, at 450 eV, in a periodic amorphous cell of about 72 metal atoms, made self-consistent at the one k-point (¼, ¼, ¼). Each run begins with a rough one in PBEsol, which in a charged cell gives a BRMIX warning, as it starts from neutral atoms. Every run is a single point at a structure that r²SCAN relaxed in our DFT code, in a cell that a learned potential had quenched. A defect's structure is a minimum from a search about one site. It needn't be the lowest there, nor its charge the stable one. The cell has one defect for about 100 O, and a uniform background cancels any charge. Its O are matched to the perfect film's by the least movement, which also names any vacant site, and a distance from the defect is from the nearest of that site and its H. r²SCAN and LAK are meta-GGAs, and HSE06 is a screened hybrid. A shift is a core electron's binding energy, as XPS sees it, less its element's mean in the perfect cell. An initial-state shift has no hole, and is that of the depth of r²SCAN's 1s level, for the metals too. A shift with the hole comes from the cost in total energy of taking an electron from one atom's O 1s, In 3d, Ga 2p or Zn 2p shell and out of the cell, while the valence electrons relax, without spin, and the atoms and the other core electrons are held. That cost less the 1s level's depth is set against its mean over eight O, or two atoms of that metal, drawn at random from the perfect cell, and the difference is added to the initial-state shift. A defect's cell is aligned with the perfect one on the levels of the half of the atoms that lie furthest from the defect. The atoms described are any hydroxyl's O, the nearest metal to any H on metal and, where electrons are trapped, the nearby metal or pair of metals whose spheres gain most s electrons in r²SCAN. Beside an H, those must also match the metals that hold the electrons in our DFT code. If that leaves no O or no metal, the most changed one is added, which is that within 4 Å whose 1s level the defect moves most, up or down. In, Ga and Zn count as bonded to O within 2.65, 2.35 and 2.5 Å, and to H within 2.45, 2.2 and 2.25, and H to O within 1.3.", "film's_making": "The film is modelled by 7 cubic, periodic and stoichiometric cells of 174 atoms, with no surface and no hydrogen of their own. A learned potential cooled each from a melt, at 10 K/ps from 1,900 to 700 K, at no pressure. 1 more of this film's cells was dropped for beginning to crystallise. r²SCAN relaxed the cells to zero pressure, though a cube keeps a shear stress of about 1 GPa, and aged them: it put a vacancy (neutral, and +2) or a proton at each O, or a hydride beside each metal atom, relaxed, undid that and relaxed again, and kept any form that was over 0.04 eV lower with no O–O or metal–metal bond. A wider search can still find lower ones. A sputtered or ALD film isn't made so, and its structure may differ.", "known_errors": "An initial-state shift can have the wrong sign beside a defect: in our first 450 or so defects, r²SCAN's hole added 0.4 to 1.0 eV at a hydroxyl, and took 0.3 to 1.0 eV from a metal with trapped electrons, 0.2 ± 0.1 from a hydride's metal and 0.1 ± 0.2 from an O beside a vacancy. Beside a charged defect that was alone, with no free carriers, the shifts would be roughly 0.2 eV higher for each positive charge and lower for each negative one, which can be 100% of them, and that isn't added. The few drawn atoms leave the zero of the shifts with a hole unsure by about 0.04 eV, or 8% of a shift of 0.5 eV. In five defects' cells, a cutoff of 600 eV or four k-points moved r²SCAN's shifts by at most 0.01 eV, or 2% of their mean size. Between gases, such shifts were within about 5% of those of PySCF with all electrons, though each metal had only two or three gases. No larger cell was tried, and no second code has repeated a film.", "lab_check": "Against hydroxyls' measured O 1s shifts in eight crystalline hydroxides and oxyhydroxides, r²SCAN's were 14% (0.16 eV) off on average, mostly too small, which passes our bar of 25%. LAK's and HSE06's were 12% off. In amorphous InGaZnO₄, ZnGa₂O₄ and ZnAl₂O₄, seven separations of O 1s from a metal's line, less the same in that metal's own oxide, were 92% (0.23 eV) off in r²SCAN, which misses that bar, though the sources themselves scatter by 0.1 to 0.3 eV. The shifts of metal–metal bonds in GaSe and InSe had the right sign and were 33% too small, but are too few for a test. No shift at a vacancy or a hydride was checked.", "series": "XPS shifts: added H atoms in amorphous In–Ga–Zn oxide (In:Ga:Zn = 4:1:1)", "cell": {"name": "cell 3, site 163", "atoms_with_no_defect": "In48 Ga12 Zn12 O102", "side_Å": 13.18, "film's_density_g/cm³": 6.37}, "charge": "−1", "hydrogen_is": "a hydroxyl", "atoms_within_4_Å_of_the_defect_or_described_below,_by_their_numbers_in_this_cell,_xyz_in_Å": "H 174: 0.00 0.00 0.00; O 123: 0.67 -0.68 -0.20; O 136: -1.58 0.82 0.60; Zn 62: -0.04 1.11 1.88; In 45: -0.59 -2.19 -0.80; O 125: 1.46 1.85 0.67; In 31: 2.53 0.24 -0.62; O 148: -0.09 -0.70 2.53; O 134: -1.50 -0.50 -2.10; Ga 55: -2.15 1.06 -1.17; O 163: 1.32 1.35 -2.21; Zn 65: 1.61 -1.54 2.30; In 41: 0.64 3.04 -0.98; O 113: -1.32 2.59 -1.72; O 131: 3.16 -0.85 1.18; In 40: 0.00 0.32 -3.54; O 118: -1.82 -3.03 0.57; In 34: -3.10 0.46 1.99; O 168: 1.14 -3.40 -1.01; In 28: -1.38 0.06 -6.06", "about_this_form": ["This form is a minimum in r²SCAN, but not in HSE06. Relaxing it in HSE06 in our DFT code led to another structure, with a move of 1.3 Å and a formation energy about 0.7 eV lower. All values here, HSE06's included, are at r²SCAN's structure.", "A wider search in r²SCAN has since found a lower form at this site and charge.", "Its H is bonded as at charge +1, and metals nearby trap the two further electrons. Except in Ga-rich films with no In, such forms nearly always lie over their site's form at +1 in HSE06, even with the Fermi level at the conduction edge.", "The film doesn't go back once this defect is undone, so its changes include a lasting rearrangement."], "atoms": [{"line": "O 1s of atom 123", "is": "a hydroxyl's O", "neighbours_(and_how_many_O_each_metal_has)": "In at 2.06 Å (5 O), In at 2.12 Å (6 O); H at 0.974 Å", "from_the_defect_Å": 0.97, "in_the_perfect_film": "In at 2.00 Å (5 O), In at 2.06 Å (6 O), In at 2.19 Å (5 O)", "moved_from_there_Å": 0.76, "initial-state_shift_in_r²SCAN_eV": 0.53, "of_which_the_change_from_the_perfect_film_eV": 1.17, "shift_with_the_hole_eV": {"r²SCAN": 1.31, "LAK": 1.42, "HSE06": 1.32}}, {"line": "In 3d of atom 40", "is": "a metal with a share of the trapped electrons", "neighbours": "O at 2.14, 2.23 and 2.27 Å; nearest metal In at 2.88 Å", "from_the_defect_Å": 3.55, "in_the_perfect_film": "O at 2.05, 2.09, 2.15, 2.16 and 2.19 Å; nearest metal Ga at 3.17 Å", "moved_from_there_Å": 0.65, "s_electrons_gained_in_r²SCAN": 0.21, "initial-state_shift_in_r²SCAN_eV": 0.53, "of_which_the_change_from_the_perfect_film_eV": 0.82, "shift_with_the_hole_eV": {"r²SCAN": -0.19, "LAK": -0.18, "HSE06": -0.2}}, {"line": "In 3d of atom 28", "is": "a metal with a share of the trapped electrons", "neighbours": "O at 2.10, 2.11, 2.11, 2.15 and 2.53 Å; nearest metal In at 2.88 Å", "from_the_defect_Å": 6.21, "in_the_perfect_film": "O at 2.08, 2.09, 2.15, 2.16, 2.20 and 2.46 Å; nearest metal Zn at 2.96 Å", "moved_from_there_Å": 0.04, "s_electrons_gained_in_r²SCAN": 0.05, "initial-state_shift_in_r²SCAN_eV": 0.12, "of_which_the_change_from_the_perfect_film_eV": 0.4, "shift_with_the_hole_eV": {"r²SCAN": -0.35, "LAK": -0.41, "HSE06": -0.38}}], "other_atoms_within_4_Å": {"columns": "the atom (and its neighbours), its distance from the defect in Å, its initial-state shift in r²SCAN, and the change in that from the perfect film, in eV", "rows": ["O 136 (InGaZn) 1.88 0.13 0.14", "Zn 62 (4 O) 2.19 -0.08 0.18", "In 45 (5 O) 2.41 -0.04 0.07", "O 125 (In3Zn) 2.45 0.30 0.01", "In 31 (6 O) 2.62 0.08 0.27", "O 148 (InZn2) 2.62 -0.48 -0.16", "O 134 (In2Ga2) 2.62 0.49 0.34", "Ga 55 (4 O) 2.67 -0.06 0.06", "O 163 (In4) 2.91 0.03 0.61", "Zn 65 (4 O) 3.20 -0.18 -0.07", "In 41 (6 O) 3.26 0.05 0.20", "O 113 (In2Ga) 3.38 -0.13 0.05", "O 131 (In2GaZn) 3.48 0.33 -0.04", "O 118 (In2Ga) 3.58 -0.05 -0.12", "In 34 (5 O) 3.71 0.10 0.14", "O 168 (In3) 3.72 -0.29 0.14"]}, "initial-state_shifts_in_r²SCAN_of_the_cell's_101_O_other_than_a_hydroxyl's": {"mean_change_from_the_perfect_film_of_the_9_within_4_Å_eV": 0.11, "greatest_eV": {"here": 0.83, "at_the_same_sites_in_the_perfect_film": 0.9}, "number_over_+0.8_eV": {"here": 1, "at_the_same_sites_in_the_perfect_film": 2}}, "rough_addition_to_the_shifts_beside_the_defect_if_it_were_alone,_with_no_background_or_free_carriers,_as_a_point_charge_in_the_film's_calculated_static_permittivity_eV": -0.19, "mean_seconds_for_one_hole_on_16_vCPUs,_with_the_last_two_starting_from_r²SCAN's_orbitals": {"the start in PBEsol": 221, "r²SCAN": 322, "LAK": 471, "HSE06": 2102}, "run_times": ["r²SCAN ground state, with core levels and field gradients, in VASP, 2 runs (174 to 175 atoms): 561 to 657 s each on 16 vCPUs (AMD EPYC).", "single points with a core hole in r²SCAN, then LAK, then HSE06, in VASP, 3 runs (175 atoms): 2,405 to 3,512 s each on 16 vCPUs (AMD EPYC, Intel Xeon).", "LAK ground state, with core levels and field gradients, in VASP (175 atoms): 689 s on 16 vCPUs (Intel Xeon).", "HSE06 ground state, with core levels and field gradients, in VASP (175 atoms): 3,423 s on 16 vCPUs (AMD EPYC)."]}